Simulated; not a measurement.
{"formula": "Bi", "space_group": "Pm-3m", "property": "orbital make-up of the electronic states", "method": {"name": "r²SCAN+rVV10, with Löwdin's projections of the states", "program": "our DFT code", "known_error": "In our tests on 61 crystals, our DFT code and VASP agreed within 0.05 eV on a centre and 1 point on a share nine times in ten, but another choice of orbitals often changes a share by 10 to 60% of itself, and typically moves a centre by 0.1 eV, or by 0.3 for an early metal's d and 0.7 for a metal's p."}, "notes": ["Our DFT code projects the states on free atoms' orbitals, made orthogonal by Löwdin's method, and our own script averages over energy, so counts and shares are approximate.", "A shell's centre is the mean energy of the middle 80% of its filled states, over all its element's atoms, and its marks are the means around their 10% and 90% points. Its count includes its share of the bonds, so a formally empty shell has one too.", "Energies are from the Fermi level, and states are counted down to −17 eV. A shell may have gaps between its marks, so its centre is a mean and needn't be a level. Weight in a distant band can pull a mark far out, and the centre too.", "Densities of states are of both spins, and are converged to about 5%, except beside narrow peaks and in dips. Those at the Fermi level are averaged over about 0.1 eV, so beside a steep edge they take in its tail.", "The rest of the states lies in shells that aren't named, such as most elements' outer s, or in no orbital, as between the atoms.", "These states are calculated without spin–orbit coupling, which would split Bi 6p.", "The remaining notes are on the crystal's structure and ground state.", "A measured crystal that otherwise matches it is reported with a distortion to a lower symmetry, which the calculated one lacks."], "values": {"filled_shells": {"Bi 6s": {"electrons_per_atom": 1.9, "centre_eV": -10.82, "lower_mark_eV": -12.7, "upper_mark_eV": -6.4}, "Bi 6p": {"electrons_per_atom": 3.1, "centre_eV": -2.61, "lower_mark_eV": -7.2, "upper_mark_eV": -0.6}}, "states_at_the_fermi_level_per_eV_per_atom": 0.52, "mean_states_per_eV_per_atom_in_ranges_from_the_fermi_level": {"−1.5 to 0 eV": 0.58, "−0.3 to 0 eV": 0.54, "0 to 0.3 eV": 0.51, "0 to 1.5 eV": 0.5}, "shares_at_the_fermi_level_percent": {"Bi 6p": 90, "Bi 6s": 8, "the rest": 2}, "states_at_the_fermi_level_per_eV_per_atom_of_its_element": {"Bi 6s": 0.043, "Bi 6p": 0.47}}, "structure": {"cell": {"a": 3.233}, "sites": [["Bi", "1a", 0, 0, 0]], "relaxed_in": "r²SCAN+rVV10", "starting_structure": "a calculated one from the Open Quantum Materials Database"}, "ground_state": {"method": "r²SCAN+rVV10", "program": "our DFT code", "energy_above_hull_meV_per_atom": 53, "magnetic_order": "none"}, "notes_on_the_results": {"notes": ["Within 1.5 eV of the Fermi level the density of states, per eV and atom and averaged over about 0.1 eV, is highest (0.69) at the lower end of that range. Within 1.5 eV of the Fermi level it is lowest (0.48) at +1.45 eV.", "The remaining notes are on the crystal's structure and ground state.", "The crystal's relaxation began in space group R-3m with 1 atom in the primitive cell, and ended within 0.03 Å of the higher symmetry of space group Pm-3m.", "The crystal lies 53 meV per atom above another structure of this formula, a measured one (COD 9009658) in space group R-3m."]}, "run_times": {"this_property": ["Our DFT code, r²SCAN+rVV10 single point with density of states (1 atom, 11×11×11 k-mesh, 20×20×20 k-mesh for the density of states): 8 s on 4 vCPUs (AMD EPYC)."]}}